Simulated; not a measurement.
{"formula": "Fe6Co", "space_group": "R-3m", "property": "relaxed structure and formation energy", "method": {"name": "r²SCAN", "program": "dft", "known_error": "On magnetic metals in our tests, it missed measured formation enthalpies by 0.08 eV per atom and volumes by 2% on average. Its competing phases and elements may have used any of our builds. Put on one zero, their energies agreed within 0.13 meV per atom in nine of ten, but about one magnetic run in fifty ended in another state."}, "notes": ["A learned potential took the relaxation's first steps, and DFT finished it. No distortion of lower symmetry was looked for, except any that an order of spins or orbitals brings, so the crystal may be unstable against one.", "The hull is built from a list of measured and predicted phases of these elements, in the same method. Most of those were relaxed by a learned potential and then loosely by DFT, which in a few left the potential's cell as it was.", "In our tests the cohesive energies of 22 transition metals missed by 0.4 eV per atom on average, and a compound carries its elements' errors in proportion.", "The states at the Fermi level are averaged over about 0.1 eV.", "A label such as Fe1 counts that element's sites, in the structure's order.", "The formation energy is relative to ferromagnetic bcc Fe and ferromagnetic fcc Co (lower in r²SCAN than its usual form).", "Our list of phases has no other structure of this formula, so none was compared.", "r²SCAN puts the magnetic metals Cr, Fe and Co too low in energy beside many of their compounds, so one that has been made can seem unstable, most of all where that element is among its competing phases. In our tests, the formation energies of CoSb, Co₂P, Zr₂Co, HfCo₂, FeGe, FeSi and Cr₃Si lay about 0.1 to 0.2 eV per atom above measured ones, but those of Pt's alloys with Cr or Fe (CrPt₃, FePt, FePt₃ and Fe₃Pt) lay about as far below.", "r²SCAN can give a metal moments that are too large, or that the real one lacks, and can choose the wrong order."], "values": {"formation_energy_eV_per_atom": -0.07, "energy_above_hull_meV_per_atom": 8, "cohesive_energy_eV_per_atom": 4.74, "band_gap_eV": 0.0, "states_at_fermi_level_per_eV_per_atom": 0.6, "unenhanced_sommerfeld_coefficient_mJ_per_K2_per_mol_of_atoms": 1.4, "density_g_per_cm3": 8.1, "volume_Å3_per_atom": 11.54, "magnetic_order": "ferromagnetic", "kind_of_order_is_decided_in_this_method": true, "net_moment_μB_per_formula_unit": 17.52, "dimensions_of_bonding": 3, "is_polar": false, "nearest_neighbours_Å": {"Fe–Fe": 2.42, "Fe–Co": 2.45}, "neighbours": {"Fe1": "1 Co at 2.45 Å and 13 Fe (7 at 2.45 to 2.51 and 6 at 2.84 to 2.85 Å)", "Fe2": "3 Co at 2.46 Å and 11 Fe (5 at 2.47 to 2.51 and 6 at 2.83 to 2.84 Å)", "Fe3": "11 Fe (8 at 2.42 to 2.48 and 3 at 2.85 Å) and 3 Co at 2.86 Å", "Co": "14 Fe (2 at 2.45, 6 at 2.46 and 6 at 2.86 Å)"}, "lowest_mixture_of_other_formulas": [{"formula": "Fe4Co", "space_group": "I4/mmm", "share_of_atoms": 0.714, "formation_energy_eV_per_atom": -0.109, "structure_is_from": "Alexandria"}, {"formula": "Fe", "share_of_atoms": 0.286}], "energy_above_that_mixture_meV_per_atom": 8}, "structure": {"cell": {"a": 4.024, "c": 17.281}, "sites": [["Fe", "6c", 0, 0, 0.1415], ["Fe", "6c", 0, 0, 0.2867], ["Fe", "6c", 0, 0, 0.4299], ["Co", "3a", 0, 0, 0]], "relaxed_in": "r²SCAN", "before_relaxation": {"source": "a calculated one from the Alexandria database", "space_group": "R-3m", "cell": {"a": 4.023, "c": 17.274}, "sites": [["Fe", "6c", 0, 0, 0.1422], ["Fe", "6c", 0, 0, 0.2861], ["Fe", "6c", 0, 0, 0.4292], ["Co", "3a", 0, 0, 0]]}}, "notes_on_the_results": {"notes": ["The relaxed crystal is itself among the listed phases, one from Alexandria."]}, "run_times": {"relaxation_and_ground_state": ["The learned potential PET-OMat, first guess at the structure, which DFT may not use (7 atoms): 8 s on 4 vCPUs (Intel Xeon).", "r²SCAN single point, 20 runs: from 4 s (7 atoms, 392 k-points, light settings) to 29 s (7 atoms, 392 k-points, spin-polarised, light settings) on 4 vCPUs, summing to 5.8 min.", "r²SCAN single point, 13 runs (spin-polarised, light settings): from 6 s (14 atoms, 196 k-points) to 21 s (28 atoms, 128 k-points) on 16 vCPUs, summing to 2.2 min.", "r²SCAN relaxation, 3 runs (spin-polarised): from 21 s (7 atoms, 500 k-points, 6 steps) to 3.2 min (14 atoms, 252 k-points, 6 steps) on 4 vCPUs, summing to 4.6 min.", "r²SCAN relaxation (14 atoms, 338 k-points, spin-polarised, 6 steps): 4 s on one H100 GPU.", "r²SCAN single point, 4 runs (7 atoms, 392 k-points, spin-polarised, light settings): 47 s to 3.1 min each on 4 vCPUs, summing to 6.7 min.", "r²SCAN single point, 4 runs (14 atoms, 196 k-points, spin-polarised, light settings): 95 s to 5.0 min each on 16 vCPUs (AMD EPYC), summing to 13 min.", "r²SCAN single point (14 atoms, 196 k-points, spin-polarised, light settings): 99 s on one H100 GPU.", "r²SCAN single point, with its SCF unconverged, 2 runs (14 atoms, 196 k-points, spin-polarised, light settings): 5.0 to 5.3 min each on 4 vCPUs (Intel Xeon).", "r²SCAN relaxation (14 atoms, 240 k-points, spin-polarised, 19 steps): 11 min on 16 vCPUs (Intel Xeon).", "r²SCAN single point with band energies (7 atoms, 1,323 k-points, bands at 264 k-points, spin-polarised): 12 s on 16 vCPUs (Intel Xeon).", "Together these used 9.0 vCPU-hours and 1.7 min of an H100."]}}